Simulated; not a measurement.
{"formula": "Y8RuPd2", "space_group": "C2/m", "property": "Mössbauer parameters", "of": {"nucleus": "99Ru"}, "method": {"name": "r²SCAN", "program": "dft", "known_error": "In our tests its isomer shifts missed 11 measured ones by 0.06 mm/s on average, of a range of 1.9."}, "notes": ["The parameters are for atoms at rest. Velocities are for the γ ray of 89.4 keV. The coupling is eQVzz, for the excited level's tabulated quadrupole moment Q of +231 mb (Stone, IAEA, INDC(NDS)-0833, 2021).", "The hyperfine field rests on the calculated magnetic order, leaves out its orbital and dipolar parts, which can be as large, and isn't given as a value. In our tests on two oxides, with parallel spins, it was 0.9 and 2.9 times the measured one.", "The isomer shift is against Ru metal, from the density at the nucleus by a straight line that is fitted to the measured shifts of 11 sites. Four of those are complex ions, which we calculated in salts of our own choice. We haven't compared this nucleus's calculated couplings with measured ones.", "The gradients are those of the magnetic state, whose order, uneven filling of the orbitals or slight distortion can give a site a gradient or an asymmetry that the structure's symmetry forbids."], "caution": "The crystal's structure or ground state is in some doubt; see the notes after the results.", "values": {"sites": {"Ru": {"isomer_shift_mm_per_s": 0.1, "quadrupole_coupling_mm_per_s": -0.37, "Vzz_1e21_V_per_m2": -4.78, "asymmetry": 0.28, "Vzz_axis": "along b", "contact_hyperfine_field_T": null}}}, "structure": {"cell": {"a": 17.243, "b": 5.133, "c": 6.756, "beta": 106.19}, "sites": [["Y", "4i", 0.0897, 0, 0.4368], ["Y", "4i", 0.1643, 0, 0.9697], ["Y", "4i", 0.2995, 0, 0.6858], ["Y", "4i", 0.4668, 0, 0.2064], ["Ru", "2a", 0, 0, 0], ["Pd", "4i", 0.3104, 0, 0.2841]], "relaxed_in": "r²SCAN", "starting_structure": "a calculated one from the Alexandria database"}, "ground_state": {"method": "r²SCAN", "program": "dft", "energy_above_hull_meV_per_atom": 51, "magnetic_order": "ferromagnetic"}, "notes_on_the_results": {"notes": ["At Ru the calculation gives a contact hyperfine field of +1.4 T, counted as positive along the crystal's net spin moment.", "By Löwdin's projections, Ru's d orbitals hold 7.55 electrons, and dxy + dx²−y² − (dxz + dyz)/2 − dz² is −0.06, with z along the axis of Vzz. These counts move charge from anions to cations, so they compare only between sites with like neighbours, and to about 0.03 electron. A positive imbalance makes Vzz more positive, but uneven p orbitals, which aren't counted, often outweigh it.", "The remaining notes are on the crystal's structure and ground state.", "DFT often gives a metal weak moments that the real one lacks, so this one's may not be real."]}, "run_times": {"this_property": ["r²SCAN single point with electric field gradients, 2 runs (11 atoms, spin-polarised): 53 s (360 k-points) and 1.7 min (768 k-points) on 16 vCPUs (AMD EPYC).", "r²SCAN single point (11 atoms, 360 k-points, spin-polarised): 64 s on 16 vCPUs (AMD EPYC).", "Together these used 58 vCPU-minutes."]}}